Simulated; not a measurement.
{"material": "amorphous Al₅₀Si₂₀Hf₁₈La₁₂ oxide", "nominal_atomic_percent": {"Al": 18.59, "Hf": 6.69, "La": 4.46, "O": 62.83, "Si": 7.43}, "how_its_cells_were_made": "The learned potential PET-MAD-S 1.6 cooled 6 melts of about 100 atoms (starting temperature 3200 to 4300 K) at 70 to 94 K/ps, with its pressure corrected to DFT's, to 45% of their starting temperature, and then to 300 K in a few ps. VASP, in r²SCAN+rVV10 without spin, then relaxed each glass's atoms and volume at 0 K. Springs kept the hot anions from pairing. So fast a quench leaves more disorder than a real glass has, and the composition may really crystallise or unmix.", "cell": "Number 4 of 6. One cell's values scatter about the glass's.", "atoms_in_the_cell": {"Al": 19, "Hf": 7, "La": 5, "O": 64, "Si": 7}, "structure": {"method": "A learned potential's quench, last relaxed in r²SCAN+rVV10 by our DFT code.", "cubic_cell_side_angstrom": 10.665, "positions_angstrom": {"Al": [[6.82, 2.32, 6.65], [2.64, 3.64, 3.13], [8.14, 9.66, 6.18], [2.08, 0.73, 3.11], [0.28, 2.64, 10.03], [6.17, 3.35, 4.2], [10.18, 0.93, 1.68], [10.04, 9.45, 8.53], [9.49, 3.94, 1.87], [9.74, 7.05, 4.88], [6.75, 5.27, 2.04], [7.16, 0.4, 3.79], [7.13, 2.18, 1.32], [10.41, 10.65, 5.21], [4.49, 1.47, 4.01], [6.73, 5.26, 8.21], [7.82, 9.74, 1.23], [4.56, 5.26, 10.5], [4.98, 10.0, 6.05]], "Hf": [[3.55, 1.97, 0.44], [2.26, 7.68, 5.32], [3.72, 6.75, 2.63], [2.04, 9.31, 0.03], [0.58, 8.9, 2.64], [1.36, 5.58, 0.53], [4.81, 9.59, 1.83]], "La": [[0.22, 5.45, 7.77], [5.49, 9.04, 8.95], [2.53, 0.82, 7.94], [6.46, 7.04, 4.93], [3.88, 4.49, 6.22]], "O": [[6.34, 4.96, 3.72], [7.76, 6.6, 2.46], [2.09, 7.66, 3.35], [9.75, 9.96, 6.86], [8.56, 0.16, 4.82], [0.98, 9.87, 8.99], [4.32, 3.27, 3.61], [6.76, 2.02, 3.13], [8.76, 5.59, 5.16], [1.76, 3.58, 4.65], [3.66, 10.64, 10.57], [6.93, 7.12, 8.79], [10.12, 7.23, 3.18], [8.63, 6.86, 0.14], [3.15, 8.62, 8.85], [2.95, 0.95, 4.59], [5.38, 2.55, 5.63], [9.57, 3.56, 3.55], [6.3, 9.55, 0.34], [4.43, 2.38, 9.16], [8.39, 0.8, 1.47], [4.45, 0.87, 2.28], [10.13, 5.52, 1.49], [4.65, 0.18, 7.53], [3.66, 8.9, 5.87], [3.7, 6.19, 4.66], [8.55, 5.35, 8.49], [10.29, 2.58, 1.06], [0.7, 9.2, 4.75], [3.71, 8.05, 0.93], [1.68, 6.55, 9.42], [1.05, 7.69, 0.95], [5.87, 5.58, 6.71], [0.22, 0.51, 3.29], [0.42, 10.34, 0.88], [6.48, 9.15, 6.56], [9.2, 8.73, 1.63], [6.56, 3.35, 8.0], [6.83, 9.79, 2.69], [0.66, 1.3, 5.95], [2.3, 5.16, 2.34], [4.98, 8.14, 3.27], [5.64, 0.24, 4.71], [4.34, 6.39, 9.18], [8.48, 8.15, 5.32], [0.39, 4.37, 9.9], [9.66, 7.71, 8.54], [5.55, 2.63, 0.62], [3.1, 4.35, 0.08], [2.69, 6.49, 7.12], [5.18, 5.73, 1.41], [7.77, 3.88, 1.44], [9.77, 1.95, 8.94], [8.65, 10.24, 9.39], [7.67, 0.99, 7.41], [1.84, 1.87, 9.96], [10.22, 3.67, 6.09], [7.28, 1.87, 9.92], [1.88, 3.28, 7.18], [6.04, 4.58, 9.82], [2.23, 2.24, 2.12], [0.48, 6.75, 5.85], [7.72, 3.19, 5.37], [2.45, 9.9, 2.22]], "Si": [[9.17, 7.01, 1.74], [5.93, 2.9, 9.55], [8.47, 6.85, 9.23], [9.06, 4.03, 4.98], [2.99, 7.04, 8.62], [8.39, 1.12, 8.89], [0.99, 2.87, 5.87]]}}, "density": {"method": "The volume that VASP's r²SCAN+rVV10 gave after the learned potential's quench.", "known_error": "It was 4% from the measured density (root mean square) in 45 oxide glasses and dense films.", "g_per_cm3": 5.03}, "thermal_conductivity": {"method": "Calculated by the harmonic theory of Allen and Feldman, in r²SCAN+rVV10 without spin, by our plane-wave PAW DFT code. That relaxed the cell's atoms again at its volume, to 0.003 eV/Å, and found its force constants by perturbation theory, at 500 eV and Γ. They were interpolated to 4×4×4 wavevectors, with the long-ranged forces of the Born charges. A mode's diffusivity sums its couplings to the others by the heat flux, and we gave that sum's delta function a Gaussian's standard deviation of 1.3 meV, which is four spacings of the lower half of the modes. The modes have Bose–Einstein statistics, and the structure is frozen at every temperature. Anharmonicity, the long free paths of sound waves, any electrons' heat and a film's interfaces are left out.", "known_error": "It usually reads low, and it failed its check on films. For about 55 bulk oxide glasses at room temperature, it gave a median 0.8 of the measured value, and 0.65 to 1.1 for eight in ten. About a quarter of those were measured as diffusivities, which we multiplied by our own heat capacities. For 19 oxide and nitride films the median was 0.8 too, but that range was 0.5 to 1.6, and it predicted the changes between one laboratory's films no better than assuming none. In–Zn and In–Ga–Zn oxides read 0.45 to 0.75, and no oxide of Hf or Zr could be checked. Other temperatures are nearly unchecked, and the cold values can be much lower still, as Si₃N₄'s was at 100 K.", "at_300_k_w_per_m_k": 0.908, "along_x_y_and_z_at_300_k_w_per_m_k": [0.971, 0.906, 0.849], "by_temperature_w_per_m_k": {"100 K": 0.397, "150 K": 0.585, "200 K": 0.727, "250 K": 0.832, "300 K": 0.908, "400 K": 1.01, "500 K": 1.07, "600 K": 1.1}}, "dielectric_response": {"method": "Perturbation theory in r²SCAN+rVV10 by our DFT code, on a shifted 2×2×2 mesh, with the ions' part from the harmonic modes at Γ. One soft mode can dominate that part in a cell.", "known_error": "These weren't themselves checked against measurements. In 356 oxide cells both constants were a median 2% above those of a method in VASP, whose static constant erred by about 25% against measured oxides. That one was 1.6 to 1.8 times too high for five of nine films with much La or Zr, and only 0.4 to 0.6 of the four highest measured constants, those of Nb₂O₅, SrTa₂O₆, LaLuO₃ and a bismuth borate.", "electronic_dielectric_constant": 3.29, "static_dielectric_constant": 13.3, "mean_born_charges_e": {"Al": 2.87, "Hf": 4.51, "La": 4.06, "O": -2.03, "Si": 3.34}}, "run_times": ["r²SCAN+rVV10 relaxation, perturbation theory with a field and Allen–Feldman sums in our DFT code (102 atoms): 490 s on 16 vCPUs (AMD EPYC)."]}